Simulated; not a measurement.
{"material": "amorphous Dy₀.₆Al₀.₄O₀.₉₁N₀.₃₉ on monolayer MoSe₂", "family": "amorphous insulators on monolayer channels", "design": {"channel": "MoSe2", "host": "Dy", "guest": "Al", "share": 0.4, "nitrogen": 0.3}, "what": "one periodic stack of amorphous Dy₀.₆Al₀.₄O₀.₉₁N₀.₃₉ and monolayer MoSe₂, with two interfaces", "formula": "Al23Dy34Mo12H8N23O55Se24", "method": "A stack is periodic, with one perfect trigonal prismatic sheet of 12 formula units between the two faces of a film of the insulator. The film was melted and quenched alone by the learned potential PET-MAD, with every mass set to 25 u, and four hydrogens on each face, which extra anions balance (two H₂O in an oxide). Restraints kept it within 21 Å, the anions apart, and each hydrogen on an anion near its face. That potential, with D3's dispersion, laid the sheet on the film and set the stack's height. Then r²SCAN+rVV10 relaxed its atoms for up to about eight steps at Γ, and r²SCAN at one other k-point lined up the sheet and the film's middle by the potentials at their atoms. The insulator's edges are medians over 6 cells of the glass alone, which PET-MAD quenched and r²SCAN relaxed. They are from PBE0 with 1/ε∞ of exact exchange, in one snapshot of PET-MAD's zero-point and 300 K vibrations. The sheet is cut from the 2H crystal, as r²SCAN+rVV10 relaxes that. Its edges are the free sheet's in HSE06, each moved as spin–orbit coupling moves r²SCAN's. The code is our DFT code, but for the crystal, the spin–orbit shifts and the glass's ε∞, which are VASP's.", "check_against_measurements": {"summary": "This method failed its check, against 20 barriers for holes by photoemission on MoS₂ and WS₂ of one or more layers. A change of insulator was 1.31 eV off (root mean square), where 0.5 was allowed and predicting no change gives 1.28. The values were 1.0 eV off, and the worst, one each of TiO₂ and ZnO, 2.5 eV. Three changes of channel on silica were 0.95 eV off, against 0.57. Six conduction edges by internal photoemission were from 0.4 eV too low to 1.4 eV too high. These figures are from before hydrogen was tethered to the anions in the melt. The channel's gap, which the barrier for electrons subtracts, is unchecked, as are the density, the permittivity and the bonds.", "properties": {}}, "known_limit": "Where our DFT code holds a lanthanide's 4f shell in the core, it uses pslibrary's PAW files with an added f projector. That projector was set by agreement with VASP, so a repeat in VASP isn't wholly independent.", "caveats": ["The barriers rest on the dipoles of the film's faces, which the potential and the assumed amount of hydrogen set, and the standard errors leave that out. The potential feels no long-range field, and nothing keeps a film unpolarised. So a stack's barriers are for the film's middle, between faces whose own can differ by 2 eV. An insulator that is grown on a sheet may meet it quite differently, and its screening of the sheet's gap isn't included.", "A stack has a gap if r²SCAN gives it over 0.3 eV at its one k-point. The others are averaged in, and the mean is unsound if they are the majority.", "The learned potential treated Dy as Y. DFT has Dy with its 4f shell in the core, so the edges leave out any 4f levels.", "By our own rule, a cell is partly crystallised if its cations' strongest Bragg peak is over half a perfect crystal's. Glassy ones have 0.15 to 0.4 of it, and some lie between.", "The hybrid's gaps of these glasses can miss those of real films by about 2 eV either way. Silica's is 9.9 eV against a measured 8.9 (Afanas'ev and Stesmans, 2000).", "The quick quench leaves defects in some films, such as molecules of water, or silicon with under four anions."], "this_stack": {"electron_barrier_ev": 2.648, "hole_barrier_ev": -0.345, "r2scan_gap_at_one_k_point_ev": 0.421}, "mean_of_all_stacks": {"electron_barrier_ev": 2.353, "hole_barrier_ev": -0.049, "percent_with_a_gap": 68.75}, "partly_crystallised": false, "strongest_bragg_peak_of_the_cations": 0.183, "closest_pair_across_without_hydrogen": {"atoms": "Se–N", "angstrom": 2.87}, "hydrogens_on_no_anion": 0, "oxygens_with_two_or_more_hydrogens": 0, "quench_ps": 14.7, "structure_from_learned_potential": {"lattice_angstrom": [[11.46, 0.0, 0.0], [-5.73, 9.924, 0.0], [0.0, 0.0, 25.858]], "sites_fractional": [["Mo", 0.1536, 0.6625, 0.0518], ["Se", 0.8179, 0.3278, 0.9872], ["Se", 0.818, 0.3306, 0.1157], ["Mo", 0.317, 0.995, 0.0522], ["Se", 0.9854, 0.6655, 0.9886], ["Se", 0.9839, 0.6623, 0.1133], ["Mo", 0.1506, 0.1629, 0.0531], ["Se", 0.8172, 0.8301, 0.9881], ["Se", 0.8157, 0.8278, 0.1169], ["Mo", 0.3172, 0.4963, 0.0523], ["Se", 0.984, 0.1623, 0.9887], ["Se", 0.9839, 0.1642, 0.1162], ["Mo", 0.4846, 0.8286, 0.0533], ["Se", 0.1508, 0.4957, 0.9875], ["Se", 0.1509, 0.4966, 0.1164], ["Mo", 0.4837, 0.3289, 0.0516], ["Se", 0.1493, 0.9972, 0.9892], ["Se", 0.1516, 0.9961, 0.1166], ["Mo", 0.6502, 0.6616, 0.0519], ["Se", 0.3157, 0.3287, 0.9885], ["Se", 0.3186, 0.3298, 0.1162], ["Mo", 0.8167, 0.9956, 0.053], ["Se", 0.4841, 0.6629, 0.9883], ["Se", 0.4844, 0.6609, 0.1162], ["Mo", 0.6509, 0.1625, 0.0523], ["Se", 0.3199, 0.8287, 0.9891], ["Se", 0.3169, 0.829, 0.1166], ["Mo", 0.8151, 0.4942, 0.0508], ["Se", 0.4842, 0.1614, 0.988], ["Se", 0.4835, 0.1625, 0.116], ["Mo", 0.9834, 0.8317, 0.0525], ["Se", 0.6492, 0.4955, 0.987], ["Se", 0.6494, 0.4942, 0.115], ["Mo", 0.9854, 0.3309, 0.0521], ["Se", 0.651, 0.9954, 0.9889], ["Se", 0.6505, 0.9967, 0.1168], ["O", 0.8412, 0.5418, 0.5455], ["O", 0.9919, 0.2, 0.3179], ["Al", 0.6785, 0.8762, 0.7824], ["Al", 0.9363, 0.9728, 0.808], ["O", 0.7617, 0.0744, 0.6483], ["O", 0.0105, 0.6465, 0.8647], ["O", 0.6751, 0.9606, 0.33], ["N", 0.4617, 0.4825, 0.413], ["O", 0.634, 0.4668, 0.6446], ["Al", 0.6306, 0.5658, 0.2708], ["N", 0.5164, 0.7098, 0.7797], ["O", 0.5672, 0.778, 0.418], ["N", 0.0266, 0.0696, 0.5439], ["Dy", 0.7911, 0.1768, 0.8117], ["Dy", 0.9137, 0.5268, 0.2173], ["N", 0.3534, 0.1128, 0.7774], ["O", 0.2147, 0.3805, 0.5691], ["Al", 0.1825, 0.5238, 0.5772], ["N", 0.5894, 0.6221, 0.5268], ["O", 0.796, 0.9826, 0.8339], ["O", 0.3143, 0.1931, 0.2501], ["N", 0.6206, 0.4284, 0.7663], ["O", 0.9272, 0.2577, 0.7422], ["O", 0.6166, 0.1267, 0.3992], ["O", 0.441, 0.5521, 0.6692], ["Al", 0.604, 0.4833, 0.3823], ["O", 0.74, 0.2669, 0.5048], ["O", 0.0037, 0.0117, 0.2236], ["O", 0.7932, 0.8034, 0.6203], ["Dy", 0.7683, 0.8193, 0.3723], ["N", 0.3146, 0.9182, 0.688], ["Dy", 0.1048, 0.1079, 0.2985], ["Al", 0.3447, 0.6941, 0.7983], ["O", 0.6488, 0.9035, 0.5465], ["O", 0.4069, 0.8993, 0.4572], ["N", 0.3518, 0.6765, 0.5705], ["N", 0.0573, 0.5114, 0.5299], ["Dy", 0.4884, 0.9028, 0.3774], ["Dy", 0.9036, 0.8025, 0.2505], ["O", 0.7661, 0.5841, 0.2301], ["O", 0.0795, 0.1315, 0.7973], ["Dy", 0.0999, 0.496, 0.4434], ["O", 0.2303, 0.567, 0.8405], ["Dy", 0.3347, 0.849, 0.6067], ["O", 0.2048, 0.2872, 0.4532], ["Al", 0.0586, 0.5292, 0.845], ["Al", 0.4134, 0.3332, 0.2933], ["Al", 0.0804, 0.8194, 0.8696], ["O", 0.83, 0.8874, 0.7509], ["N", 0.9284, 0.3645, 0.3906], ["N", 0.7802, 0.6371, 0.3923], ["Dy", 0.8272, 0.1438, 0.3757], ["O", 0.6546, 0.3846, 0.4237], ["Dy", 0.8357, 0.4725, 0.3552], ["Dy", 0.2764, 0.3499, 0.6597], ["Dy", 0.0647, 0.4165, 0.3165], ["Dy", 0.8389, 0.6275, 0.6239], ["Al", 0.3716, 0.6077, 0.2659], ["Dy", 0.3798, 0.4594, 0.5003], ["O", 0.519, 0.0577, 0.6051], ["O", 0.7702, 0.3271, 0.606], ["O", 0.2795, 0.3349, 0.746], ["Dy", 0.8915, 0.9872, 0.6738], ["Dy", 0.4157, 0.1328, 0.8644], ["N", 0.2066, 0.9907, 0.4335], ["Dy", 0.0871, 0.8045, 0.3825], ["Al", 0.5406, 0.242, 0.766], ["Dy", 0.2331, 0.7567, 0.2782], ["N", 0.437, 0.4871, 0.2529], ["O", 0.0545, 0.7335, 0.236], ["Al", 0.0543, 0.2255, 0.5738], ["Dy", 0.0983, 0.6192, 0.7032], ["O", 0.3261, 0.5917, 0.4571], ["O", 0.992, 0.899, 0.3278], ["Dy", 0.7343, 0.5813, 0.4802], ["Al", 0.8757, 0.3961, 0.5464], ["O", 0.1996, 0.5526, 0.2551], ["Al", 0.3271, 0.9875, 0.4829], ["O", 0.0518, 0.2051, 0.6442], ["O", 0.6574, 0.0076, 0.7589], ["O", 0.5005, 0.8075, 0.6688], ["O", 0.3449, 0.8442, 0.7969], ["O", 0.0988, 0.8133, 0.7465], ["Dy", 0.0743, 0.0721, 0.4579], ["Dy", 0.8213, 0.8734, 0.539], ["Al", 0.2875, 0.3517, 0.3932], ["O", 0.8802, 0.4068, 0.2807], ["Al", 0.2868, 0.9298, 0.7594], ["Dy", 0.0594, 0.7138, 0.5208], ["N", 0.4624, 0.7837, 0.2367], ["Dy", 0.1156, 0.3679, 0.7823], ["N", 0.358, 0.2974, 0.8486], ["Al", 0.631, 0.2341, 0.4521], ["O", 0.3113, 0.9214, 0.3419], ["N", 0.2451, 0.9193, 0.545], ["Dy", 0.561, 0.0152, 0.6903], ["O", 0.019, 0.5363, 0.7792], ["N", 0.6998, 0.7452, 0.2879], ["Dy", 0.5509, 0.2659, 0.6132], ["Al", 0.5888, 0.8183, 0.2884], ["O", 0.9754, 0.3496, 0.8491], ["O", 0.0792, 0.7464, 0.6314], ["Dy", 0.5133, 0.5068, 0.8077], ["O", 0.8833, 0.0114, 0.4199], ["Dy", 0.9101, 0.2966, 0.6593], ["N", 0.2485, 0.9333, 0.8868], ["O", 0.1113, 0.4843, 0.6432], ["N", 0.2931, 0.2361, 0.3467], ["O", 0.461, 0.1591, 0.4739], ["N", 0.5903, 0.4222, 0.316], ["Al", 0.257, 0.202, 0.7891], ["Al", 0.4385, 0.6692, 0.7121], ["Al", 0.6924, 0.4347, 0.7039], ["O", 0.0781, 0.9799, 0.6623], ["O", 0.0738, 0.6363, 0.3355], ["O", 0.0679, 0.6668, 0.4428], ["Al", 0.4146, 0.6125, 0.3926], ["N", 0.8715, 0.5556, 0.7], ["Dy", 0.3801, 0.1192, 0.3846], ["Dy", 0.8853, 0.6351, 0.7853], ["O", 0.9125, 0.7833, 0.4964], ["Dy", 0.7066, 0.1066, 0.5666], ["Al", 0.1361, 0.8745, 0.6812], ["Dy", 0.546, 0.6925, 0.6055], ["O", 0.2711, 0.5986, 0.7378], ["O", 0.9763, 0.8577, 0.8355], ["O", 0.2314, 0.4628, 0.3723], ["Dy", 0.1818, 0.0463, 0.588], ["N", 0.7155, 0.6195, 0.8496], ["N", 0.4248, 0.7019, 0.3299], ["O", 0.9229, 0.2574, 0.5668], ["O", 0.6076, 0.1968, 0.8209], ["O", 0.6061, 0.2412, 0.7002], ["Dy", 0.4764, 0.7771, 0.495], ["O", 0.347, 0.2377, 0.6134], ["H", 0.4098, 0.4543, 0.2158], ["H", 0.4872, 0.8054, 0.1988], ["H", 0.3293, 0.191, 0.2136], ["H", 0.9957, 0.0591, 0.1944], ["H", 0.3092, 0.3127, 0.8787], ["H", 0.7224, 0.5564, 0.8759], ["H", 0.2923, 0.8749, 0.8903], ["H", 0.75, 0.7078, 0.8691]]}, "structure_after_r2scan": {"lattice_angstrom": [[11.46, 0.0, 0.0], [-5.73, 9.924, 0.0], [0.0, 0.0, 25.858]], "sites_fractional": [["Mo", 0.111, 0.6621, 0.0507], ["Se", 0.7768, 0.3286, 0.9857], ["Se", 0.7778, 0.3309, 0.1148], ["Mo", 0.276, 0.9928, 0.0502], ["Se", 0.9438, 0.664, 0.9863], ["Se", 0.9424, 0.6633, 0.113], ["Mo", 0.1102, 0.1615, 0.0506], ["Se", 0.7767, 0.8297, 0.9859], ["Se", 0.7763, 0.8286, 0.1151], ["Mo", 0.2757, 0.4952, 0.0507], ["Se", 0.9435, 0.1619, 0.9859], ["Se", 0.944, 0.1627, 0.1147], ["Mo", 0.444, 0.8281, 0.0517], ["Se", 0.11, 0.4958, 0.9858], ["Se", 0.1089, 0.4952, 0.1154], ["Mo", 0.4433, 0.3298, 0.0501], ["Se", 0.1112, 0.9957, 0.9856], ["Se", 0.112, 0.9956, 0.1147], ["Mo", 0.6104, 0.6613, 0.0502], ["Se", 0.2756, 0.3294, 0.9862], ["Se", 0.2767, 0.3285, 0.1148], ["Mo", 0.7769, 0.9958, 0.0507], ["Se", 0.4429, 0.6619, 0.9863], ["Se", 0.4436, 0.6597, 0.1148], ["Mo", 0.6112, 0.1623, 0.0508], ["Se", 0.2781, 0.8267, 0.9871], ["Se", 0.2767, 0.828, 0.1159], ["Mo", 0.7746, 0.495, 0.0497], ["Se", 0.4434, 0.1614, 0.9866], ["Se", 0.4427, 0.1618, 0.1142], ["Mo", 0.9439, 0.8315, 0.0503], ["Se", 0.6088, 0.4952, 0.9852], ["Se", 0.6092, 0.4947, 0.1147], ["Mo", 0.9436, 0.3293, 0.0502], ["Se", 0.6097, 0.9948, 0.9864], ["Se", 0.6111, 0.9964, 0.1153], ["O", 0.8543, 0.5429, 0.5461], ["O", 0.9965, 0.1994, 0.3152], ["Al", 0.6944, 0.8762, 0.7826], ["Al", 0.9508, 0.9733, 0.8091], ["O", 0.7749, 0.0757, 0.6476], ["O", 0.0299, 0.649, 0.8677], ["O", 0.6802, 0.96, 0.3291], ["N", 0.471, 0.4832, 0.4127], ["O", 0.6487, 0.4685, 0.646], ["Al", 0.6359, 0.5629, 0.2705], ["N", 0.5306, 0.7114, 0.7803], ["O", 0.5742, 0.7781, 0.417], ["N", 0.0368, 0.069, 0.5444], ["Dy", 0.8072, 0.1768, 0.8108], ["Dy", 0.9232, 0.5272, 0.2188], ["N", 0.3671, 0.113, 0.7781], ["O", 0.2261, 0.3802, 0.5694], ["Al", 0.1955, 0.524, 0.5776], ["N", 0.6035, 0.6225, 0.5268], ["O", 0.81, 0.983, 0.8346], ["O", 0.3155, 0.193, 0.2498], ["N", 0.6311, 0.4269, 0.7666], ["O", 0.9422, 0.2617, 0.7424], ["O", 0.6265, 0.1274, 0.3993], ["O", 0.453, 0.5524, 0.6693], ["Al", 0.615, 0.486, 0.3822], ["O", 0.7464, 0.2668, 0.5058], ["O", 0.9954, 0.0068, 0.2229], ["O", 0.8075, 0.8053, 0.6213], ["Dy", 0.7735, 0.8196, 0.3727], ["N", 0.3269, 0.916, 0.6891], ["Dy", 0.1098, 0.1072, 0.2985], ["Al", 0.3596, 0.6957, 0.7993], ["O", 0.6597, 0.903, 0.5468], ["O", 0.4144, 0.8992, 0.4574], ["N", 0.3648, 0.6768, 0.5705], ["N", 0.0694, 0.5121, 0.5306], ["Dy", 0.496, 0.9042, 0.3777], ["Dy", 0.9095, 0.8005, 0.2533], ["O", 0.7721, 0.5815, 0.229], ["O", 0.0934, 0.1325, 0.7985], ["Dy", 0.1091, 0.4947, 0.4446], ["O", 0.246, 0.5677, 0.8416], ["Dy", 0.3462, 0.8505, 0.6068], ["O", 0.2164, 0.2874, 0.4544], ["Al", 0.0747, 0.5309, 0.846], ["Al", 0.4183, 0.332, 0.2942], ["Al", 0.0966, 0.8214, 0.8698], ["O", 0.8462, 0.8863, 0.752], ["N", 0.9387, 0.3621, 0.3916], ["N", 0.7922, 0.6414, 0.3917], ["Dy", 0.8334, 0.1426, 0.3745], ["O", 0.6692, 0.3888, 0.4241], ["Dy", 0.8489, 0.4745, 0.3582], ["Dy", 0.2873, 0.3511, 0.6593], ["Dy", 0.0734, 0.4166, 0.3178], ["Dy", 0.852, 0.6278, 0.6239], ["Al", 0.3756, 0.6062, 0.2654], ["Dy", 0.3906, 0.4634, 0.5003], ["O", 0.5319, 0.0576, 0.6062], ["O", 0.7838, 0.3297, 0.6069], ["O", 0.2928, 0.336, 0.7466], ["Dy", 0.9036, 0.9884, 0.6743], ["Dy", 0.4323, 0.1359, 0.8632], ["N", 0.2113, 0.9864, 0.4342], ["Dy", 0.0845, 0.8005, 0.3843], ["Al", 0.5543, 0.2418, 0.7656], ["Dy", 0.2397, 0.7561, 0.2808], ["N", 0.4415, 0.4851, 0.253], ["O", 0.0617, 0.7329, 0.2362], ["Al", 0.0649, 0.2259, 0.5739], ["Dy", 0.1131, 0.6207, 0.7027], ["O", 0.3359, 0.5942, 0.4571], ["O", 0.9983, 0.8997, 0.3281], ["Dy", 0.7492, 0.5832, 0.4803], ["Al", 0.8865, 0.3965, 0.5468], ["O", 0.2032, 0.5508, 0.2541], ["Al", 0.3356, 0.9882, 0.4831], ["O", 0.0618, 0.2047, 0.6442], ["O", 0.678, 0.0085, 0.7573], ["O", 0.516, 0.8081, 0.6697], ["O", 0.3555, 0.8447, 0.8], ["O", 0.1114, 0.8144, 0.7479], ["Dy", 0.0822, 0.0733, 0.4585], ["Dy", 0.8323, 0.8726, 0.5403], ["Al", 0.2972, 0.3511, 0.394], ["O", 0.8879, 0.4092, 0.2823], ["Al", 0.3006, 0.9295, 0.7599], ["Dy", 0.0701, 0.714, 0.5205], ["N", 0.4675, 0.7831, 0.2364], ["Dy", 0.1313, 0.3736, 0.7819], ["N", 0.3726, 0.2969, 0.8493], ["Al", 0.6396, 0.2355, 0.452], ["O", 0.318, 0.9204, 0.3423], ["N", 0.2566, 0.9215, 0.5458], ["Dy", 0.5754, 0.0145, 0.6898], ["O", 0.0368, 0.5409, 0.7804], ["N", 0.7048, 0.7427, 0.2878], ["Dy", 0.5639, 0.2669, 0.6148], ["Al", 0.5928, 0.816, 0.2886], ["O", 0.9909, 0.3513, 0.8492], ["O", 0.0915, 0.7478, 0.6326], ["Dy", 0.526, 0.5063, 0.8077], ["O", 0.8932, 0.0143, 0.4187], ["Dy", 0.9221, 0.2973, 0.6591], ["N", 0.2638, 0.9378, 0.8894], ["O", 0.1261, 0.4842, 0.6441], ["N", 0.2971, 0.2327, 0.3472], ["O", 0.468, 0.1595, 0.4718], ["N", 0.5956, 0.4207, 0.316], ["Al", 0.2701, 0.203, 0.7893], ["Al", 0.4525, 0.6693, 0.7125], ["Al", 0.7067, 0.4361, 0.7047], ["O", 0.0911, 0.9819, 0.6638], ["O", 0.0808, 0.6363, 0.3363], ["O", 0.0617, 0.6553, 0.4423], ["Al", 0.4216, 0.6123, 0.3923], ["N", 0.8862, 0.5552, 0.7011], ["Dy", 0.3843, 0.1155, 0.3848], ["Dy", 0.9042, 0.6375, 0.7848], ["O", 0.9246, 0.7838, 0.4971], ["Dy", 0.7181, 0.1067, 0.5667], ["Al", 0.1486, 0.8757, 0.6823], ["Dy", 0.5577, 0.6923, 0.6055], ["O", 0.2854, 0.6001, 0.7389], ["O", 0.9888, 0.8579, 0.8379], ["O", 0.2401, 0.4615, 0.3729], ["Dy", 0.1929, 0.0482, 0.5889], ["N", 0.7285, 0.6141, 0.8505], ["N", 0.4278, 0.7014, 0.3293], ["O", 0.9342, 0.2589, 0.5672], ["O", 0.6226, 0.1948, 0.8197], ["O", 0.6187, 0.2409, 0.7004], ["Dy", 0.4877, 0.78, 0.495], ["O", 0.3598, 0.2393, 0.6142], ["H", 0.4117, 0.4506, 0.2161], ["H", 0.4924, 0.8075, 0.1987], ["H", 0.3289, 0.1958, 0.213], ["H", 0.9474, 0.0493, 0.2095], ["H", 0.324, 0.3149, 0.8787], ["H", 0.737, 0.5471, 0.8741], ["H", 0.3089, 0.8807, 0.8832], ["H", 0.7668, 0.7004, 0.8718]]}, "definitions": "The barrier for holes is the channel's valence edge less the insulator's, and that for electrons is the insulator's conduction edge less the channel's. By our own rule, the glass's valence edge passes over one filled level for every 20 anions, which in oxides usually puts it 0.2 to 0.7 eV under the highest, and with nitrogen can put it further. Its conduction edge passes over up to as many empty levels that are spread over fewer than ten atoms.", "run_times": ["r²SCAN and HSE06 on the channel in our DFT code, 2 runs (3 to 12 atoms): 10 to 58 s each on 16 vCPUs (AMD EPYC).", "melt, quench and vibrations of the glass with PET-MAD, 6 runs (108 atoms): 2,510 to 3,052 s each on 4 vCPUs (AMD EPYC).", "r²SCAN relaxation of the glass in our DFT code, 6 runs (108 atoms): 122 to 283 s each on 16 vCPUs (AMD EPYC).", "levels of the glass in our DFT code, once with HSE06 and twice with dielectric-dependent PBE0, 6 runs (108 atoms): 215 to 711 s each on 16 vCPUs (AMD EPYC, Intel Xeon).", "melt and quench of the film with PET-MAD, 16 runs (143 atoms): 2,087 to 2,747 s each on 4 vCPUs (AMD EPYC).", "relaxation of the sheet on the film with PET-MAD and D3, 16 runs (179 atoms): 453 to 645 s each on 4 vCPUs (AMD EPYC).", "r²SCAN+rVV10 relaxation of the stack in our DFT code, 16 runs (179 atoms): 103 to 230 s each on 16 vCPUs (AMD EPYC, Intel Xeon)."]}